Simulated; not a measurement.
{"property": "capture of carriers at a defect's level", "host": "β-Ga₂O₃", "formula": "Ga2O3", "space_group": "C2/m", "defect": "Zr on a site of Ga next to a vacancy of Ga", "symbol": "Zr_Ga–v_Ga", "level": "(0/-1)", "lies_on": "site 1 of Ga's 2 kinds (4 O at a mean 1.84 Å in the crystal) and site 1 of Ga's 2 kinds (4 O at a mean 1.84 Å in the crystal)", "series": ["Capture at the levels of Zr_Ga–v_Ga in β-Ga₂O₃", "Capture at the (0/-1) level of Zr_Ga in β-Ga₂O₃, alone and with a neighbouring defect", "Capture at the (0/-1) level of v_Ga in β-Ga₂O₃, alone and with a neighbouring defect"], "method": "Every value is calculated by DFT, and not measured, in our plane-wave PAW DFT code. Each is under its method's name: the screened hybrid HSE06; DD-r²SCAN, which is r²SCAN with a share of 1/ε∞ = 0.265 of unscreened exact exchange; the middle-range hybrid HISS; or plain r²SCAN, whose gap is too narrow. The cell has 170 sites, on r²SCAN's lattice, with one mean-value k-point and smooth cutoffs centred on 510 eV (HSE06 and HISS) and 540 eV (DD-r²SCAN and r²SCAN). Each charge's start came from a search of many sites, shapes and spins in r²SCAN and HSE06, on an earlier build, or from further HSE06 relaxations that bettered it. HSE06 relaxed those starts. To find two states that a downhill path joins, one charge's structure is then given the other charge and relaxed. Each method relaxed both states at those spins, and followed each along the line through the minima, with closed shells kept unpolarised. Lower electronic states were searched for at both minima's structures, and not at the other points. The points take a looser SCF tolerance than the default, which moved a test's energy by under 0.2 meV. Where the carrier leaves its orbital on the defect, the difference of the two curves is extended as a straight line. Levels have Kumagai and Oba's correction (Phys. Rev. B 89, 195205), and count from that method's own band edges. The ions beyond the cell are added, as a second vibration that a point charge displaces, to the relaxation energies, Huang–Rhys factors, light, barriers and cross-sections. Cross-sections follow Alkauskas, Yan and Van de Walle (Phys. Rev. B 90, 075202), on each method's anharmonic curves. All take HSE06's electron–phonon coupling with the bands within 26 meV of the edge, uncorrected for the cell's charge, and a point charge's Sommerfeld factor at HSE06's harmonic mean mass. That analysis is by our own code. There is no spin–orbit coupling, dispersion term, vibrational entropy or narrowing of the gap by vibrations.", "lab_check": {"result": "This kind missed most of the marks that were set before it was compared with measurements. Only its levels passed. The figures are HSE06's, mostly for Si, Ge and GaN, and no gate oxide or silicon nitride was checked.", "levels": "Passed in HSE06 and DD-r²SCAN, and missed in the other two. 55 of 57 were found, and missed by 0.13 eV on average (10% of the gap), and by up to 0.67. DD-r²SCAN's missed by 0.13, HISS's by 0.18 and r²SCAN's by 0.28. Differences within a host missed by 0.14 eV, which is 90% of their mean size, though those over 0.2 eV had the right sign in 93% of pairs. The only three in oxides (Ga₂O₃ and ZnO) were all about 0.4 eV too shallow (34 to 71% of their depth). HSE06's gaps of GaN and AlN are 8% too narrow, and the other hybrids' 5 to 16% too wide. Oxides' gaps may be further off.", "relaxation_energies": "Missed. 20 were too large by 0.17 eV on average (53% of the measured mean), as an offset and not a factor, and the other hybrids' were larger still. In GaN about 0.07 eV of that comes from how the measured ones are defined. Changes within a host were good to 28%, and those over 0.1 eV had the right sign in 96% of pairs. Ten phonon energies were 37% too low, largely as they leave out the ions beyond the cell.", "light": "Missed. All 16 energies were too low, by 0.45 eV on average (17%; DD-r²SCAN's missed by 12% and HISS's by 11%) and by up to 1.3 in ZnO, though changes over 0.2 eV within a host all had the right sign. Ten widths in GaN were within 11% on average, but their order was unreliable.", "cross_sections": "Missed badly. 30 of 44 got a value. The 16 that release under three times their relaxation energy were off by a median factor of 10, and by up to 10⁵. The other 14 were off by a median factor of about 6,000, and by up to 10¹⁰ or more, nearly all too low, as were all 7 at attractive centres.", "barriers": "Missed. The cross-sections' own had a value for only 11, which missed by 0.02 eV on average, or as much as their size. Of the 16 classical barriers on the curves, 8 were under 0.1 eV, and the rest were 0.12 to 2.3 eV. So a high barrier or a small cross-section here doesn't show that the real capture is slow."}, "known_error": "A random sample, of 69 levels of 25 defects, was repeated in HSE06 in a cell about twice as large, at one k-point. In gaps over 2 eV the levels moved by 0.3% of the gap on average, the relaxation energies by 1.5% of their mean and the barriers by 5% of theirs. In narrower gaps those were 1.3%, 7% and 27%, the last mostly in a few cases. Cross-sections typically moved under twofold, but at worst by over 10⁵ (in Ge). By the later, fuller set of those repeats, about one in nine distances between the minima, and one in seven Huang–Rhys factors, moved by 10% or more. Searching 26 crossings in all coordinates changed their barriers by about 20% of their mean, and lowered 5 by over 0.1 eV. In a small cell, VASP's HSE06 repeated 172 sums of the two relaxation energies to 0.3% of their mean in the wider gaps, and to 0.5% in the narrower. In one more it ended in another electronic state, and was 55% higher. A barrier that rests on an extended curve is rough. Searching 61 defects again, with three times the random moves, found a lower state at 7 of their 183 stable charges (4%).", "definitions": "Q is the mass-weighted distance along the straight line from the higher charge's minimum (x = 0) to the lower's (x = 1). A charge's relaxation energy is its energy at the other's structure above its own minimum. Its phonon energy is from the cell's curvature along Q about that minimum, and its Huang–Rhys factor counts the phonons in its relaxation. A barrier on the curves is the least classical energy at which the two states meet, with the carrier at its band's edge. Tunnelling or a crossing off the line can make a real activation energy far lower, and a repulsive centre's field adds to it. Marcus's is (released − λ)²/4λ, for the mean relaxation energy λ, where the two are within twofold. A capture is inverted if it releases more than the final charge's relaxation energy. Light's energies are vertical ones, between the level and that band's edge. They're given where they lie in the gap and both charges keep the carrier on the defect, and don't show that it glows. A width is at half height, for a Gaussian. It takes one vibration along the line for all those in the cell, and so is narrower than they would give wherever soft and stiff ones both take part. A cross-section is for direct capture by many phonons alone, into one final structure, and is the coefficient over √(3kT/m), with the density-of-states mass. It leaves out capture through excited or hydrogen-like states, other vibrations, Auger capture and light, so a real one can be far larger. The carrier is taken to be in its band, though many oxides trap holes by themselves. A host's atom between the sites, with an empty site beside it, has sometimes just swung aside by about 1 Å, with its bonds whole. A small v is a vacancy.", "notes_with_values_in_HSE06_unless_they_name_another_method": ["In this host HSE06 traps a hole with no defect, about 0.24 eV from its band's edge. So a defect binds one only by as much as its level is deeper than that.", "Some of these results are doubtful; see the notes after them."], "band_gap_eV": {"HSE06": 4.21, "DD-r²SCAN": 5.54, "HISS": 5.39, "r²SCAN": 3.02}, "level_above_valence_band_eV": {"HSE06": 1.89, "DD-r²SCAN": 2.74, "HISS": 2.58, "r²SCAN": 1.02}, "distance_between_the_minima_u½Å": {"HSE06": 2.71, "DD-r²SCAN": 2.74, "HISS": 2.82, "r²SCAN": 2.6}, "longest_move_of_an_atom_Å": {"HSE06": 0.21, "DD-r²SCAN": 0.21, "HISS": 0.22, "r²SCAN": 0.2}, "part_of_each_relaxation_energy_from_ions_beyond_the_cell_eV": 0.3, "states": [{"charge": 0, "net_spin_μB": 2, "structure_in_HSE06": "One Zr lies between the sites, with 6 O at 2.07 Å. A 4-fold site of Ga is empty, 1.80 Å from the Zr. A 4-fold site of Ga is empty, 1.80 Å from the Zr. The two empty sites are 3.61 Å apart.", "relaxation_is_a_rough_one_from_an_extended_curve_in": "r²SCAN", "relaxation_energy_eV": {"HSE06": 1.27, "DD-r²SCAN": 1.38, "HISS": 1.44, "r²SCAN": 0.98}, "phonon_energy_meV": {"HSE06": 33, "DD-r²SCAN": 35, "HISS": 34, "r²SCAN": 32}, "Huang_Rhys_factor": {"HSE06": 33.0, "DD-r²SCAN": 35.0, "HISS": 37.0, "r²SCAN": 25.0}}, {"charge": -1, "net_spin_μB": 1, "structure_in_HSE06": "One Zr lies between the sites, with 6 O at 2.05 to 2.09 Å. A 4-fold site of Ga is empty, 1.73 Å from the Zr. A 4-fold site of Ga is empty, 1.87 Å from the Zr. The two empty sites are 3.61 Å apart.", "relaxation_energy_eV": {"HSE06": 1.27, "DD-r²SCAN": 1.4, "HISS": 1.45, "r²SCAN": 0.83}, "phonon_energy_meV": {"HSE06": 36, "DD-r²SCAN": 37, "HISS": 37, "r²SCAN": 34}, "Huang_Rhys_factor": {"HSE06": 31.0, "DD-r²SCAN": 33.0, "HISS": 35.0, "r²SCAN": 19.0}}], "electron_capture": {"reaction": "Zr_Ga–v_Ga(0) + e⁻ → Zr_Ga–v_Ga(-1)", "centre": "neutral", "energy_released_eV": {"HSE06": 2.32, "DD-r²SCAN": 2.8, "HISS": 2.81, "r²SCAN": 2.0}, "barrier_rests_on_an_extended_curve_in": "HSE06, DD-r²SCAN and HISS", "Marcus's_barrier_eV": {"HSE06": 0.21, "DD-r²SCAN": 0.36, "HISS": 0.32, "r²SCAN": 0.33}, "emitted_light_eV": {"HSE06": 1.04, "DD-r²SCAN": 1.4, "HISS": 1.36, "r²SCAN": 1.17}, "its_width_at_0_K_eV": {"DD-r²SCAN": 0.58, "HISS": 0.58, "r²SCAN": 0.41}, "absorbed_light_that_frees_the_carrier_eV": {"HSE06": 3.59, "DD-r²SCAN": 4.18, "HISS": 4.25}, "direct_multiphonon_cross_section_at_300_K_cm²": {"HSE06": 5e-18, "DD-r²SCAN": 4.7e-20, "HISS": 1e-19, "r²SCAN": 1.9e-21}, "its_range_among_the_hybrids_in_decades": 2.0, "in_HSE06": {"coupling_eV_per_u½Å": 0.008, "coupling_taken_at": "Zr_Ga–v_Ga(-1)", "Sommerfeld_factor_at_300_K": 1.0, "coefficient_at_300_K_cm³_per_s": 1.1e-10, "cross_section_cm²": {"150 K": 2.1e-18, "450 K": 1.1e-17}, "its_activation_energy_near_300_K_eV": 0.05}}, "hole_capture": {"reaction": "Zr_Ga–v_Ga(-1) + h⁺ → Zr_Ga–v_Ga(0)", "centre": "attractive", "energy_released_eV": {"HSE06": 1.89, "DD-r²SCAN": 2.74, "HISS": 2.58, "r²SCAN": 1.02}, "barrier_rests_on_an_extended_curve_in": "HSE06, DD-r²SCAN, HISS and r²SCAN", "barrier_on_the_curves_eV": {"HSE06": 0.09, "r²SCAN": 0.0}, "Marcus's_barrier_eV": {"HSE06": 0.08, "DD-r²SCAN": 0.33, "HISS": 0.22, "r²SCAN": 0.0}, "emitted_light_eV": {"HSE06": 0.62, "DD-r²SCAN": 1.36, "HISS": 1.14}, "its_width_at_0_K_eV": {"DD-r²SCAN": 0.58, "HISS": 0.59}, "absorbed_light_that_frees_the_carrier_eV": {"HSE06": 3.16, "DD-r²SCAN": 4.14, "HISS": 4.03, "r²SCAN": 1.85}, "doubts_on_the_cross_section": "An attractive centre often captures much faster through its hydrogen-like states.", "direct_multiphonon_cross_section_at_300_K_cm²": {"HSE06": 4e-15, "DD-r²SCAN": 1e-17, "HISS": 1.4e-16}, "its_range_among_the_hybrids_in_decades": 2.6, "in_HSE06": {"coupling_eV_per_u½Å": 0.036, "coupling_taken_at": "Zr_Ga–v_Ga(-1)", "Sommerfeld_factor_at_300_K": 28.0, "coefficient_at_300_K_cm³_per_s": 2.4e-08, "cross_section_cm²": {"150 K": 4e-15, "450 K": 4.6e-15}, "its_activation_energy_near_300_K_eV": 0.01}}, "agreement_between_methods": {"the_level_lies": {"in the gap's lower half": "HSE06, DD-r²SCAN, HISS and r²SCAN"}, "the_lower_barrier_on_the_curves_is": {"the hole's": "HSE06, HISS and r²SCAN", "neither, within 0.05 eV or both too high": "DD-r²SCAN"}, "the_electron's_capture_is": {"inverted": "HSE06, DD-r²SCAN, HISS and r²SCAN"}, "the_hole's_capture_is": {"inverted": "HSE06, DD-r²SCAN, HISS and r²SCAN"}, "range_of_λ_among_the_hybrids_as_percent_of_its_mean": 13}, "atoms_in_HSE06": {"orbital_that_takes_the_carrier": "By Löwdin's projections at x = 0.5 and one k-point, which can make like atoms differ, it has 84% on O1 (mostly p), and 1% on the half of the atoms that is furthest from the defect.", "bonds_and_near_distances_that_change_most_Å_from_0_to_-1": ["Ga1–O10 2.052 → 2.294", "Ga1–O1 1.983 → 1.816", "Ga2–O11 2.022 → 2.185", "O1–Ga2 1.984 → 1.824", "O9–Ga4 2.117 → 2.023", "O6–O3 3.036 → 3.115", "O1–O6 3.052 → 3.119", "O10–Ga3 2.099 → 2.035", "O1–O3 3.050 → 3.094"], "shortest_distances_between_a_vacancy's_neighbours_Å": ["O–O 3.04 → 3.00 (3.04 in the perfect crystal)", "O–O 3.05 → 3.05 (2.95 in the perfect crystal)", "O–O 3.05 → 3.07 (2.95 in the perfect crystal)", "O–O 3.05 → 3.09 (2.95 in the perfect crystal)", "O–O 3.04 → 3.12 (3.04 in the perfect crystal)", "O–O 3.09 → 3.08 (2.96 in the perfect crystal)"], "columns": "atom | place at x = 0, in Å from the defect's middle | move to x = 1, in Å | moments at x = 0 and 1, in μB | Bader charges likewise", "about_those_places": "The cell is periodic, and some of these atoms lie nearer to each other, or to the defect's middle, by their images in the next cell than by these places."}, "curves_in_HSE06": {"columns": "x | Q in u½Å | the cell's energy in eV above its own minimum, of Zr_Ga–v_Ga(0) | of Zr_Ga–v_Ga(-1). Brackets mark a point that the curve leaves out, as one charge's electrons are changing their state there or before it, and a dash one that wasn't obtained.", "points": ["-1.54 | -4.16 | 2.639 | –", "-1.16 | -3.14 | 1.423 | –", "-0.77 | -2.10 | 0.611 | –", "-0.38 | -1.02 | 0.142 | (1.117)", "0.00 | 0.00 | 0.000 | (0.975)", "0.25 | 0.68 | 0.061 | 0.595", "0.50 | 1.36 | 0.244 | 0.271", "0.75 | 2.03 | 0.551 | 0.070", "1.00 | 2.71 | 0.977 | 0.000", "1.36 | 3.68 | (1.732) | 0.154", "1.70 | 4.60 | (2.335) | 0.619", "2.03 | 5.50 | – | 1.422", "2.36 | 6.40 | – | 2.627"]}, "host_crystal": {"primitive_cell_Å": ["0.0000 3.0398 0.0000", "-1.3888 0.0000 5.6410", "6.1283 -1.5199 0.0022"], "supercell_matrix": [[-2, -2, -1], [-4, 1, 0], [1, -1, -2]], "nearest_image_Å": 12.6, "means_over_directions_in_r²SCAN": {"optical_permittivity": 3.78, "static_permittivity": 11.0, "mean_longitudinal_optical_phonon_meV": 80}, "masses_of_one_band_and_valley_in_HSE06": {"electron": {"density_of_states": 0.27, "harmonic_mean": 0.27}, "hole": {"density_of_states": 3.7, "harmonic_mean": 3.6}}}, "notes_on_the_results": {"notes_with_values_in_HSE06_unless_they_name_another_method": ["In Zr_Ga–v_Ga(0), Zr has left its site.", "In Zr_Ga–v_Ga(-1), Zr has left its site.", "Zr_Ga–v_Ga(-1) is never the lowest charge (a negative U), by at least 0.05 eV: 0 and -2 are equal at 1.84 eV from the valence band's edge.", "When the search's Zr_Ga–v_Ga(-1), which is 0.21 eV above the lowest, was given a hole, it relaxed to a state 0.71 eV above the lowest Zr_Ga–v_Ga(0), which lies on site 1 of Ga's 2 kinds (4 O at a mean 1.84 Å in the crystal) and site 1 of Ga's 2 kinds (4 O at a mean 1.84 Å in the crystal).", "In HSE06 the carrier changes its orbital on the defect between the minima. The curves keep to one orbital, so barriers beyond that change are less sure."]}, "run_times": ["HSE06 relaxation and search for lower electronic states in our DFT code, 4 runs (169 atoms): 29 to 57 s each on one H100.", "HSE06 in our DFT code: both charges' relaxations, the points of both curves, and the searches for lower electronic states (169 atoms): 420 s on one H100.", "HSE06 relaxation of the perfect supercell, and band edges in the primitive cell, in our DFT code (170 atoms): 19 s on one H200.", "HSE06 electron–phonon couplings with the band edges in our DFT code (169 atoms): 250 s on one H100.", "DD-r²SCAN in our DFT code: both charges' relaxations, the points of both curves, and the searches for lower electronic states (169 atoms): 382 s on one H100.", "DD-r²SCAN relaxation of the perfect supercell, and band edges in the primitive cell, in our DFT code (170 atoms): 17 s on one H200.", "HISS in our DFT code: both charges' relaxations, the points of both curves, and the searches for lower electronic states (169 atoms): 394 s on one H100.", "HISS relaxation of the perfect supercell, and band edges in the primitive cell, in our DFT code (170 atoms): 51 s on one H200.", "r²SCAN in our DFT code: both charges' relaxations, the points of both curves, and the searches for lower electronic states (169 atoms): 1,498 s on 32 vCPUs (AMD EPYC 9755).", "r²SCAN relaxation of the perfect supercell, and band edges in the primitive cell, in our DFT code (170 atoms): 20 s on 32 vCPUs (AMD EPYC)."]}